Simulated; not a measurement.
{"what": "The passage of one Cd atom through monolayer 1H-WSe₂ with O in place of one Se of the upper face.", "series": ["Metals through monolayer 1H-WSe₂ with O in place of one Se of the upper face (the metal changes)", "Cd through openings in monolayer 1H-WSe₂ (the opening changes)", "Cd through sheets with O in place of one chalcogen of the upper face (the sheet changes)"], "method": "Plane-wave PAW DFT in our DFT code, with a smooth cutoff about 540 eV, Gaussian smearing of 0.01 eV, a dipole correction and a search for lower electronic states at each minimum and top. Structures, and every value that names no other method, are from r²SCAN+rVV10 on Γ alone, at its own lattice constant. The values of HSE06+rVV10, rev-vdW-DF2, RPBE are single points at those structures, and not their own minima or saddles. HSE06's rVV10 has our DFT code's own fitted damping. RPBE has no dispersion. Each value under energies includes the change that r²SCAN+rVV10 gave on a Γ-centred 3×3 k-mesh. The periodic cell is neutral, with one guest, and the sheet free-standing, with no substrate, metal film or field. Energies are static, with no zero-point or thermal terms, and with collinear spin and no spin–orbit coupling.", "search": "The learned potential PET-MAD-S 1.6 proposed the structures: it dropped the atom on up to ten spots of each face (or of one, where they're alike) and put it at 16 random places in the sheet, all within 2.5 Å of the defect's middle, and relaxed 12 ways through, of which 1 had its minima relaxed in DFT. The minima and tops given here were then relaxed in r²SCAN+rVV10, with every atom free and the cell fixed, the tops by a climbing elastic band. The atom was also dropped into the widest channel in r²SCAN+rVV10 itself. The path is the lowest over all those hops, which may be joined through copies by symmetry. Hops that looked far lower than the highest weren't climbed. No path was tried on which the atom stays behind in place of one of the sheet's, so a lower route may exist.", "lab_check": "The barriers are unchecked, as we found no measured one for a metal's passage through a known opening. Against related measurements, mostly on supported sheets or bulk crystals, r²SCAN+rVV10 missed two of our marks. Taking a top under the free atom's energy plus 0.3 eV as passable, it gave 4 of 5 reported outcomes (3 of them inferred with DFT's help), but not the only one that was blocked, Au at bilayer silica. For K on graphene it gave a binding 46% (0.46 eV) stronger, and a height just over 7% lower, than those on graphite, against marks of 25% and 7%. It met our marks on 6 bond lengths in graphene's holes (1.2% off on average; 4 are EXAFS fits of N-doped carbon powders) and on adatoms' sites and magnetism (5 of 6 right, but not Co's site).", "known_errors": "The search can miss a lower path or minimum. A second one, with other random starts and twice the effort, moved 5 of 58 random cases' barriers by over 0.1 eV: one down by 0.4 eV (53%), and four up by 8 to 14%. Another learned potential led DFT to a barrier over 0.1 eV lower in 2 of 27 (by 4 to 5%), and to such a deeper minimum in 1 of 28 (by 7% of its binding). Cells about twice as large moved 10 barriers by 0.05 eV on average (1.5% of their mean, but 45% of the smallest), and their binding energies by up to 7%, though the cases that depend most on the k-mesh weren't among them. In 4 cases VASP, on the same structures, differed by up to 0.02 eV in the barrier (at most 8%) and up to 0.13 eV in the binding energy (29% of that one).", "definitions": "A minimum counts if the guest has pulled none of the sheet's atoms from its place and lies within 3.3 Å of the defect's axis, or else only where no other was found. A landing is the lowest such one that an atom dropped from that side relaxed into, which can lie within the sheet, or at which the proposed paths stopped at over 2.2 Å from the middle on that side, if the way from there has the same top. A barrier is the path's top over that landing, so it leaves out the energy to get away again afterwards. The binding energy is the free atom's and the empty sheet's, less that of the deepest minimum that counts, which needn't lie on the path. A height is over the sheet's middle plane, as that lies about the atom. The solid metal is hcp Cd.", "empty_sheet": {"cell": "W27Se53O1", "unstrained_lattice_constant_A": 3.299, "faces_are_alike": false, "widest_straight_channel_radius_to_the_nuclei_A": 1.84, "cell_moment_muB": {"r²SCAN+rVV10": 0.0, "HSE06+rVV10": 0.0, "rev-vdW-DF2": 0.0, "RPBE": 0.0}, "highest_filled_and_lowest_empty_level_from_the_upper_vacuum_eV": {"r²SCAN+rVV10": [-5.39, -3.72], "HSE06+rVV10": [-5.61, -3.57]}, "about": "This is the lowest form that was found from starts near the plain cut. One whose atoms have hopped to other sites could be lower.", "largest_move_as_the_opening_relaxed_A": 0.24}, "free_atom_moment_muB": {"r²SCAN+rVV10": 0.0, "HSE06+rVV10": 0.0, "rev-vdW-DF2": 0.0, "RPBE": 0.0}, "energies": {"barrier_from_above_eV": {"r²SCAN+rVV10": 5.71, "HSE06+rVV10": 5.53, "rev-vdW-DF2": 6.06, "RPBE": 6.26}, "barrier_from_below_eV": {"r²SCAN+rVV10": 5.48, "HSE06+rVV10": 5.34, "rev-vdW-DF2": 5.91, "RPBE": 6.34}, "binding_energy_eV": {"r²SCAN+rVV10": 0.45, "HSE06+rVV10": 0.43, "rev-vdW-DF2": 0.3, "RPBE": -0.23}, "top_over_the_free_atom_eV": {"r²SCAN+rVV10": 5.26, "HSE06+rVV10": 5.1, "rev-vdW-DF2": 5.75, "RPBE": 6.48}, "deepest_minimum_over_the_solid_metal_eV": {"r²SCAN+rVV10": 0.88}, "top_over_the_solid_metal_eV": {"r²SCAN+rVV10": 6.59}, "deepest_minimum_over_an_adatom_on_the_perfect_sheet_eV": {"r²SCAN+rVV10": -0.22, "HSE06+rVV10": -0.19, "rev-vdW-DF2": -0.14, "RPBE": 0.08}, "top_over_an_adatom_on_the_perfect_sheet_eV": {"r²SCAN+rVV10": 5.49, "HSE06+rVV10": 5.34, "rev-vdW-DF2": 5.91, "RPBE": 6.34}}, "agreement": {"barrier_from_above": "The 4 functionals span 0.73 eV (13% of r²SCAN+rVV10's value), and agree on the sign.", "binding_energy": "The 4 functionals span 0.68 eV (151% of r²SCAN+rVV10's value), and differ in sign.", "top_over_the_free_atom": "The 4 functionals span 1.38 eV (26% of r²SCAN+rVV10's value), and agree on the sign."}, "rates": {"about": "log₁₀ of the passages a second of an atom at the upper landing, by Arrhenius's law with an assumed, and not calculated, attempt frequency of 10¹³ per second. It leaves out getting away on the far side, and the atom's leaving by easier ways.", "at_100_C": {"r²SCAN+rVV10": -64.1, "HSE06+rVV10": -61.7, "rev-vdW-DF2": -68.8, "RPBE": -71.5, "spread_in_decades": 9.9}, "at_400_C": {"r²SCAN+rVV10": -29.7, "HSE06+rVV10": -28.4, "rev-vdW-DF2": -32.4, "RPBE": -33.9, "spread_in_decades": 5.5}}, "landing_from_above": {"height_A": 3.75, "nearest_neighbours_A": {"O": [2.65]}, "guest_hirshfeld_moment_muB": 0.0, "guest_bader_charge_e": 0.16, "largest_move_of_a_sheet_atom_A": 0.01, "cell_moment_muB": {"r²SCAN+rVV10": 0.0, "HSE06+rVV10": 0.0, "rev-vdW-DF2": 0.0, "RPBE": 0.0}, "highest_filled_and_lowest_empty_level_from_the_upper_vacuum_eV": {"r²SCAN+rVV10": [-5.31, -3.77], "HSE06+rVV10": [-5.47, -3.61]}}, "landing_from_below": {"height_A": -4.69, "nearest_neighbours_A": {"Se": [3.53, 3.53, 3.64]}, "guest_hirshfeld_moment_muB": 0.0, "guest_bader_charge_e": 0.06, "largest_move_of_a_sheet_atom_A": 0.01, "cell_moment_muB": {"r²SCAN+rVV10": 0.0, "HSE06+rVV10": 0.0, "rev-vdW-DF2": 0.0, "RPBE": 0.0}, "highest_filled_and_lowest_empty_level_from_the_upper_vacuum_eV": {"r²SCAN+rVV10": [-5.39, -3.72], "HSE06+rVV10": [-5.61, -3.58]}}, "top_of_the_path": {"height_A": -1.61, "nearest_neighbours_A": {"Se": [2.36, 2.62, 2.62], "W": [2.69]}, "guest_hirshfeld_moment_muB": 0.09, "guest_bader_charge_e": 0.61, "sheet_bonds_opened": ["O–W from 2.06 to 3.72 Å", "Se–W from 2.54 to 4.93 Å"], "sheet_bonds_made": ["Se–W from 4.29 to 2.73 Å", "Se–W from 4.23 to 2.64 Å"], "largest_move_of_a_sheet_atom_A": 1.64, "cell_moment_muB": {"r²SCAN+rVV10": 0.0, "HSE06+rVV10": 0.0, "rev-vdW-DF2": 0.0, "RPBE": 0.0}, "highest_filled_and_lowest_empty_level_from_the_upper_vacuum_eV": {"r²SCAN+rVV10": [-4.74, -4.35], "HSE06+rVV10": [-5.01, -4.2]}, "energy_of_bending_the_sheet_alone_eV": 6.17}, "path": {"about": "From above to below, in r²SCAN+rVV10, without the finer mesh. Energies count from the landing from above, and the images' include the smearing's entropy.", "steps": [{"minimum_eV": 0.0, "height_A": 3.75, "nearest_neighbours_A": {"O": [2.65]}}, {"hop": "climbed", "top_eV": 5.67, "images_height_A": [3.75, 2.91, 1.32, -0.07, -1.61, -3.67, -4.36, -4.84, -4.64], "images_eV": [0.0, 3.86, 5.6, 5.57, 5.67, 4.96, 2.24, 0.26, 0.22], "images_cell_moment_muB": [0.0, 2.0, 0.0, 0.0, 0.0, 0.0, 0.0, 0.0, 0.0]}, {"minimum_eV": 0.22, "height_A": -4.64, "nearest_neighbours_A": {"Se": [3.54, 3.54, 3.58]}}, {"hop": "not climbed, as it looked far lower than the highest"}, {"minimum_eV": 0.23, "height_A": -4.69, "nearest_neighbours_A": {"Se": [3.53, 3.53, 3.64]}}], "crosses_this_far_from_the_axis_A": 1.2}, "structures": {"about": "Cartesian positions in Å, from r²SCAN+rVV10, of the guest and of 24 of the sheet's atoms about its way.", "cell": [[14.846, 8.572, 0.0], [-14.846, 8.572, 0.0], [0.0, 0.0, 17.0]], "empty": ["W 3.28 -1.89 -0.03", "W 1.55 0.89 -0.09", "Se 3.20 0.01 1.63", "Se 3.30 0.01 -1.69", "W 4.93 0.96 0.00", "W -1.55 0.89 -0.09", "O 0.00 0.00 0.94", "Se 0.00 0.00 -1.90", "Se -1.61 2.77 1.63", "Se -1.66 2.85 -1.69", "W 0.00 3.79 -0.03", "Se 1.61 2.77 1.63", "Se 1.66 2.85 -1.69", "W 3.29 3.79 0.00", "Se 4.93 2.85 1.68", "Se 4.95 2.86 -1.65", "W -3.28 -1.89 -0.03", "Se -1.59 -2.78 1.63", "Se -1.64 -2.86 -1.69", "W 0.00 -1.79 -0.09", "Se 1.59 -2.78 1.63", "Se 1.64 -2.86 -1.69", "Se -3.20 0.01 1.63", "Se -3.30 0.01 -1.69"], "landing_from_above": ["Cd 0.00 0.00 3.60", "W 3.28 -1.89 -0.02", "W 1.55 0.90 -0.10", "Se 3.20 0.01 1.63", "Se 3.30 0.01 -1.69", "W 4.93 0.96 0.00", "W -1.55 0.90 -0.10", "O 0.00 0.00 0.94", "Se 0.00 0.00 -1.90", "Se -1.61 2.76 1.63", "Se -1.66 2.85 -1.69", "W 0.00 3.78 -0.02", "Se 1.61 2.76 1.63", "Se 1.66 2.85 -1.69", "W 3.29 3.79 0.00", "Se 4.93 2.85 1.68", "Se 4.96 2.86 -1.66", "W -3.28 -1.89 -0.02", "Se -1.59 -2.77 1.63", "Se -1.64 -2.86 -1.69", "W 0.00 -1.79 -0.10", "Se 1.59 -2.77 1.63", "Se 1.64 -2.86 -1.69", "Se -3.20 0.01 1.63", "Se -3.30 0.01 -1.69"], "landing_from_below": ["Cd 1.96 1.13 -4.76", "W 3.28 -1.90 -0.03", "W 1.55 0.89 -0.11", "Se 3.20 0.01 1.62", "Se 3.30 0.01 -1.70", "W 4.93 0.96 0.00", "W -1.55 0.89 -0.10", "O 0.00 0.00 0.93", "Se -0.01 0.00 -1.91", "Se -1.61 2.77 1.63", "Se -1.66 2.85 -1.69", "W 0.00 3.79 -0.03", "Se 1.61 2.76 1.62", "Se 1.66 2.85 -1.70", "W 3.29 3.79 0.00", "Se 4.93 2.85 1.68", "Se 4.96 2.86 -1.66", "W -3.28 -1.89 -0.03", "Se -1.59 -2.77 1.63", "Se -1.64 -2.86 -1.69", "W 0.00 -1.79 -0.10", "Se 1.59 -2.77 1.63", "Se 1.64 -2.86 -1.69", "Se -3.20 0.01 1.63", "Se -3.30 0.01 -1.69"], "top_of_the_path": ["Cd 1.21 0.70 -1.85", "W 3.35 -2.00 -0.06", "W 2.97 1.72 -0.08", "Se 3.37 -0.09 1.60", "Se 3.70 -0.15 -1.80", "W 5.29 0.70 0.04", "W -1.75 0.77 -0.28", "O -0.21 -0.12 0.47", "Se -0.75 -0.43 -2.49", "Se -1.56 2.62 1.51", "Se -1.68 2.83 -1.76", "W -0.06 3.90 -0.06", "Se 1.61 2.96 1.60", "Se 1.72 3.28 -1.80", "W 3.25 4.24 0.04", "Se 4.82 2.78 1.63", "Se 4.87 2.81 -1.55", "W -3.39 -1.96 -0.08", "Se -1.67 -2.80 1.56", "Se -1.84 -3.07 -1.77", "W -0.21 -1.90 -0.28", "Se 1.49 -2.67 1.51", "Se 1.61 -2.87 -1.76", "Se -3.26 -0.04 1.56", "Se -3.58 -0.06 -1.77"]}, "run_times": ["relaxation with r²SCAN+rVV10 in our DFT code (3 atoms): 8 s on 8 vCPUs (AMD EPYC).", "starting structures, relaxed by the learned potential PET-MAD-S 1.6 (81 atoms): 41 s on 4 vCPUs (AMD EPYC).", "r²SCAN+rVV10 relaxations in our DFT code, with searches for lower electronic states, 12 runs (81 to 82 atoms): 166 to 1,028 s each on 16 vCPUs (AMD EPYC, AMD EPYC 9755, Intel Xeon).", "a search for resting places and paths, by the learned potential PET-MAD-S 1.6 (82 atoms): 940 s on 8 vCPUs (AMD EPYC).", "r²SCAN+rVV10 climbing elastic band in our DFT code, with a search for lower electronic states at its top, 2 runs (82 atoms): 1,716 to 8,872 s each on 16 vCPUs (AMD EPYC, AMD EPYC 9755).", "single points in our DFT code, with searches for lower electronic states, by r²SCAN+rVV10, rev-vdW-DF2, RPBE, 5 runs (1 to 82 atoms): 30 to 1,760 s each on 16 vCPUs (AMD EPYC, AMD EPYC 9755, Intel Xeon).", "HSE06+rVV10 single point in our DFT code, started from r²SCAN+rVV10's, with searches for lower electronic states, 4 runs (1 to 82 atoms): 18 to 65 s each on one H100.", "single points in our DFT code, with searches for lower electronic states, by r²SCAN+rVV10 (81 atoms): 831 s on 16 vCPUs (Intel Xeon).", "HSE06+rVV10 single point in our DFT code, started from r²SCAN+rVV10's, with searches for lower electronic states (81 atoms): 51 s on one H200.", "r²SCAN+rVV10 relaxation of the solid metal in our DFT code (2 atoms): 16 s on 8 vCPUs (Intel Xeon)."]}